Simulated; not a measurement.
{"formula": "Sr3Au11", "space_group": "Immm", "property": "optical response and colour of a metal", "method": {"name": "r²SCAN", "program": "dft", "known_error": "In our tests on 21 metals, its reflectance near 633 nm missed the measured one by 4 percentage points in the median, but by 19 to 28 in copper, TiN and AuAl₂, and in an earlier test by 38 in VN."}, "notes": ["The spectrum is that of independent particles, without local fields or spin–orbit coupling. The free electrons' damping isn't calculated, but taken as 0.1 eV. The transitions between bands are smeared by 0.1 eV, and their lifetimes, which would smooth peaks and dips, are left out.", "A reflectance is a flat surface's at normal incidence, and the colour is that of its mirror reflection in daylight. They and ε are means over polarisations. The film is free-standing and has that mean ε, and the sunlight is AM1.5G. The sphere is far smaller than the wavelength, and a value for a range is a mean over photon energy.", "r²SCAN puts the filled d bands of Au too high, so any transitions from them begin too low, in a true metal by some tenths of an eV.", "The lowest plasmon is taken as the first energy at which ε₁ rises through zero with an ε₂ under 2, or under 5 if that zero is sharp."], "values": {"unscreened_plasma_energy_of_free_electrons_eV": 4.06, "least_unscreened_plasma_energy_over_polarisations_eV": 3.52, "polarisation_of_plasmon_and_onset": "along a", "lowest_plasmon_eV": null, "interband_onset_eV": null, "reflectance_percent": {"450 nm": 46, "550 nm": 52, "633 nm": 69, "650 nm": 70}, "permittivity_at_633_nm": {"ε1": -10, "ε2": 9.6}, "interband_ε2": {"0.5 eV": 49, "0.75 eV": 59, "1 eV": 51, "1.25 eV": 33, "1.5 eV": 22, "2 eV": 8.8, "3 eV": 7.5, "5 eV": 4.7}, "plasmonic_quality_−ε1/ε2_at_633_nm": 1.0, "colour_CIELAB": {"L*": 79, "a*": 9, "b*": 9, "C*": 13}, "sunlight_absorbed_by_an_opaque_piece_percent": 36, "daylight_through_a_10_nm_film_percent": 43, "width_of_hyperbolic_range_eV": 0.0, "absorption_of_a_small_sphere_in_water_um2_per_um3": {"400 to 700 nm": 28, "700 to 1350 nm": 4.2}, "mean_interband_ε2_from_800_to_2500_nm": 44}, "structure": {"cell": {"a": 4.572, "b": 9.992, "c": 13.664}, "sites": [["Sr", "2a", 0, 0, 0], ["Sr", "4i", 0, 0, 0.3058], ["Au", "2d", 0.5, 0, 0.5], ["Au", "4h", 0, 0.1965, 0.5], ["Au", "8l", 0, 0.2786, 0.1248], ["Au", "8l", 0, 0.3643, 0.33]], "relaxed_in": "r²SCAN", "starting_structure": "a calculated one from the Alexandria database"}, "ground_state": {"method": "r²SCAN", "program": "dft", "energy_above_hull_meV_per_atom": 12, "magnetic_order": "none"}, "notes_on_the_results": {"notes": ["The free electrons' plasma energy is 4.06 eV (4.9 along a, 3.5 along b and 3.5 along c). The plasmon is given for light polarised along a, where the crystal conducts best. That polarisation's ε₁ first rises through zero at 7.06 eV, but with an ε₂ of 2.5 that is too damped to count as a plasmon. With such a loss a zero counts only if its width is under a fifth of its energy, and this one's width is 5.47 eV. That polarisation has no plasmon up to 23 eV.", "Up to 8 eV, the mean ε₂ of the transitions between bands has a local peak of 61 at 0.8 eV. For light polarised along a, the ε₂ of the transitions between bands is already over 1 at 0.3 eV, the lowest energy that is looked at, so no onset is given.", "At 633 nm, by axis, ε is −11 + 10i along a, −11 + 7.5i along b and −8.5 + 11i along c. Depending on the polarisation, it reflects 70% along a, 74% along b and 64% along c, a contrast of 10 points.", "The absorption of a small sphere of it in water has no strong, clear peak between 0.5 and 5 eV, but rises to 89 μm² per μm³ by 5 eV. The sphere's plasmon needs ε₁ near −3.5 and a small ε₂.", "From 3.07 eV to 3.94 eV, ε₁ is negative for one polarisation and positive for another, and that is the widest of several such stretches. But to count as hyperbolic it has to be larger in size than ε₂ in both, and no such range is 0.05 eV wide. Within that stretch it comes nearest at 3.32 eV, where ε is −1.5 + 7.2i along a, 1.2 + 6.6i along b and −1.3 + 7.3i along c."]}, "run_times": {"this_property": ["r²SCAN single point with independent-particle optics (14 atoms, 288 k-points, 144-point k-mesh for the optics, 224 bands, k·p interpolation between the k-points): 2.9 min on 4 vCPUs (Intel Xeon 6975P-C)."]}}